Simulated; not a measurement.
{"formula": "NiTi2O5", "space_group": "Cmcm", "property": "lattice thermal conductivity", "of": {"temperature_K": 600}, "method": {"name": "the phonons' Boltzmann equation with three-phonon, four-phonon and isotope scattering but none by spins, and wave-like tunnelling between branches, on forces from r²SCAN+U", "program": "The DFT code, phono3py 4.13 and FourPhonon 1.3, with our own scripts for the force constants", "known_error": "In our test of r²SCAN near 300 K on 7 crystals with such strongly damped phonons, it was typically a factor of 1.4 from the measured value, and mostly too low. None of those was a metal or a magnet, or held hydrogen."}, "notes": ["The crystal is taken as perfectly ordered, and any mixing of its elements on one kind of site, as in a solid solution, would usually lower the conductivity, and greatly if their masses differ widely.", "The conductivity is a mean over directions, for the perfect lattice as it is at 0 K, whether or not that survives to this temperature.", "The force constants were fitted to the forces in 86 randomly displaced supercells, with Born charges found by perturbation theory with PBEsol+U, on the crystal as relaxed in that, with a U of 6.2 eV on Ni.", "The forces are those of the antiferromagnetic state that was calculated, at 0 K. Heat that the spins carry is left out, and so is their scattering of phonons. That scattering would lower the lattice's part, above all where the spins are disordered. In our test at 300 K, MnF₂, MnO and MnTe, and NiO and Fe₂O₃ with a U, came out at 0.7 to 1.4 times their measured conductivities, but Cr₂O₃ at 3.4 times.", "The strongest bonds set the cubic forces' share, which says little of a loosely held atom.", "The carriers' medians are weighted by the heat that each mode carries, and that of the free path needn't be the product of the other two. These medians follow whichever modes still carry the heat, so more scattering can raise them.", "Branches are counted from the lowest at each wavevector.", "The phonons' mesh has 550 wavevectors, and a listed mode's share of the heat is that of all its equivalent wavevectors together. The modes nearest Γ also stand for the longer waves that the mesh misses, so their shares, and those of the lowest frequencies, depend on the mesh.", "Tunnelling between branches is in the conductivity, and is left out of the shares of the heat and of the medians.", "The grains' walls are taken to scatter every phonon. The values by axis within one grain have the bulk crystal's tunnelling.", "An element's sites are numbered in the order in which the structure lists them.", "The heat capacity and the diffusivity too are the vibrations' alone.", "Wavevectors q are in the reciprocal axes of the conventional cell.", "The remaining notes are on the crystal's structure and ground state.", "In our tests on oxides of divalent Mn or Ni, the gap in r²SCAN with a U was mostly too narrow, by up to 1.8 eV.", "r²SCAN+U can choose the wrong magnetic order, or give one to a crystal that really has none."], "caution": "Some of these results are doubtful; see the notes after them.", "structure": {"cell": {"a": 3.788, "b": 9.613, "c": 9.963}, "sites": [["Ni", "4c", 0, 0.1941, 0.25], ["Ti", "8f", 0, 0.1354, 0.5678], ["O", "4c", 0, 0.7758, 0.25], ["O", "8f", 0, 0.0467, 0.1128], ["O", "8f", 0, 0.3153, 0.0624]], "relaxed_in": "r²SCAN+U (U = 2.4 eV on Ni and 1.4 eV on Ti)", "starting_structure": "a calculated one from the Open Quantum Materials Database"}, "values": {"conductivity_W_per_m_K": 4.6, "conductivity_by_axis_W_per_m_K": {"a": 5.0, "b": 4.5, "c": 4.4}, "isotopically_pure_conductivity_W_per_m_K": 4.6, "conductivity_in_100_nm_grains_W_per_m_K": 3.4, "conductivity_by_axis_within_one_100_nm_grain_W_per_m_K": {"a": 3.9, "b": 3.2, "c": 3.1}, "frequency_below_which_heat_is_carried_in_100_nm_grains_cm-1": {"50%": 96, "90%": 388}, "percent_of_heat_by_the_lowest_three_branches_in_100_nm_grains": 59, "lattice_thermal_diffusivity_mm2_per_s": 1.4, "isochoric_heat_capacity_MJ_per_m3_K": 3.36, "heat_carriers": {"median_free_path_nm": 24, "median_speed_km_per_s": 3.8, "median_lifetime_ps": 4.4, "percent_of_heat_capacity_that_carries_half_the_heat": 0.39}, "frequency_below_which_heat_is_carried_cm-1": {"50%": 70, "90%": 310}, "percent_of_heat_by_frequency_cm-1": {"0 to 50": 32, "50 to 100": 35, "100 to 150": 12, "150 to 200": 4, "200 to 250": 4, "250 to 300": 2, "300 to 350": 2, "350 to 400": 2, "400 to 450": 1, "450 to 500": 1, "over 500": 5}, "percent_of_heat_by_branch": {"1": 32, "2": 23, "3": 16, "4": 4, "5": 4, "6": 1, "7 to 48": 20}, "modes_that_carry_the_most_heat": [{"branch": 2, "at": "q = (0, 0, 1/5)", "equivalent_wavevectors": 2, "frequency_cm-1": 29, "speed_km_per_s": 4.2, "lifetime_ps": 77, "percent_of_heat": 5.3}, {"branch": 1, "at": "q = (0, 1/5, 0)", "equivalent_wavevectors": 2, "frequency_cm-1": 25, "speed_km_per_s": 3.5, "lifetime_ps": 100, "percent_of_heat": 5.2}, {"branch": 1, "at": "q = (1/11, 0, 0)", "equivalent_wavevectors": 2, "frequency_cm-1": 29, "speed_km_per_s": 3.7, "lifetime_ps": 73, "percent_of_heat": 4.9}, {"branch": 1, "at": "q = (0, 1/5, 1/5)", "equivalent_wavevectors": 4, "frequency_cm-1": 38, "speed_km_per_s": 3.9, "lifetime_ps": 44, "percent_of_heat": 4.7}, {"branch": 3, "at": "q = (0, 1/5, 0)", "equivalent_wavevectors": 2, "frequency_cm-1": 56, "speed_km_per_s": 8.0, "lifetime_ps": 13, "percent_of_heat": 3.4}, {"branch": 2, "at": "q = (1/11, 0, 0)", "equivalent_wavevectors": 2, "frequency_cm-1": 33, "speed_km_per_s": 4.1, "lifetime_ps": 39, "percent_of_heat": 3.1}, {"branch": 2, "at": "q = (0, 1/5, 1/5)", "equivalent_wavevectors": 4, "frequency_cm-1": 44, "speed_km_per_s": 4.3, "lifetime_ps": 20, "percent_of_heat": 2.6}, {"branch": 3, "at": "q = (0, 0, 1/5)", "equivalent_wavevectors": 2, "frequency_cm-1": 54, "speed_km_per_s": 7.8, "lifetime_ps": 8.3, "percent_of_heat": 1.9}], "heat_capacity_weighted_anharmonic_linewidth_percent_of_frequency": 7.0, "cubic_forces_at_classical_thermal_displacements_percent_of_harmonic": 20, "four_phonon_percent_of_heat_carrying_phonons_scattering": 13, "tunnelling_percent_of_conductivity": 21}, "ground_state": {"method": "r²SCAN+U", "program": "dft", "energy_above_hull_meV_per_atom": 34, "magnetic_order": "antiferromagnetic"}, "notes_on_the_results": {"notes": ["The conductivity would be 13% higher without four-phonon scattering, and unchanged in the relaxation-time approximation.", "Our own correction for the longest sound waves, which phono3py's mesh samples poorly, gives 14% of the conductivity.", "Tunnelling isn't calculated again for the mean values without four-phonon scattering, with one isotope of each element and in grains, but is held at 0.97 W/(m K).", "By the fitted force constants, the lowest optical mode at Γ is 111 cm⁻¹, moving the atoms mostly along a, with 69% of its kinetic energy on Ti and 31% on O (20% on O2 and 11% on O3); and the lowest mode of the waves that double the cell, at q = (0, 0, 1/2), is 66 cm⁻¹, moving the atoms mostly along b, with 43% of its kinetic energy on Ti, 33% on O (15% on O3 and 13% on O2) and 24% on Ni.", "At 600 K its phonons are strongly damped. Heat then also shifts their frequencies, which is left out, and can change the value by a third or more.", "A separate calculation of its harmonic spectrum, by frozen waves, found no imaginary mode at its own wavevectors."]}, "run_times": {"this_property": ["Drawing of randomly displaced supercells: 2 s on 4 vCPUs (AMD EPYC).", "r²SCAN+U single point, 90 runs (spin-polarised): from 19 s (48 atoms, 2×2×2 k-mesh) to 70 s (80 atoms, 6 k-points) on 16 vCPUs (AMD EPYC), summing to 56 min.", "PBEsol+U single point, 2 runs (16 atoms, spin-polarised): 18 s (48 k-points) and 41 s (240 k-points) on 4 vCPUs (AMD EPYC).", "PBEsol+U relaxation (16 atoms, 48 k-points, spin-polarised, 6 steps): 31 s on 4 vCPUs (AMD EPYC).", "PBEsol+U single point with band energies (16 atoms, 240 k-points, bands at 85 k-points, spin-polarised): 21 s on 16 vCPUs (AMD EPYC).", "PBEsol+U single point with band energies, 2 runs (16 atoms, 240 k-points, spin-polarised): 38 s (bands at 15 k-points) and 42 s (bands at 14 k-points) on 4 vCPUs (AMD EPYC).", "PBEsol+U DFPT permittivity and Born charges with their ground state (16 atoms, 80 k-points, 320-point k-mesh for the field's response in a reduced basis, spin-polarised): 3.3 min on 16 vCPUs (AMD EPYC).", "phono3py and FourPhonon, phonon Boltzmann transport with three-phonon scattering and randomly sampled four-phonon processes, after a fit of force constants to given forces (16 atoms, 550 three-phonon q-points): 4.2 min on 16 vCPUs (AMD EPYC).", "Together these used 17 vCPU-hours."]}}